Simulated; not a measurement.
{"series": "Guests put into the same voids of amorphous TiN, in which only the guest changes", "guest": "Mo", "host": "amorphous TiN", "what": "One extra Mo atom, put in turn into each cell's roomiest void and the roomiest that lies 4.5 Å or more from that, and the lowest way that was found out of the place in which it comes to rest. That can be the site of a host atom, which it has pushed away. These are single hops, often uphill or with neighbours moving too, and not a path across the film.", "method": "Plane-wave PAW DFT in our DFT code, in neutral cells at the host's own lattice, with a Gaussian smearing of 0.1 eV and no vibrational terms. r²SCAN relaxed the atoms to about 0.025 eV/Å, and ran climbing-image elastic bands to 0.06, at the one k-point (¼, ¼, ¼) and without the program's default test that a top has only one unstable direction. Its energies are single points with a search for lower electronic states, on a shifted 2×2×2 mesh, with a smooth cutoff centred on 510 eV, and are extrapolated to no smearing. PBEsol and RPBE have the same structures, scaled to the host's volume in that functional, with no relaxation or search of their own, so a very low barrier can come out negative. They start from r²SCAN's state, or for a foreign guest from V to Ni afresh, with a moment on it.", "search": "The learned potential PET-MAD-S 1.6 let the guest fall, up to six times, to any lower state that it found within 2 Å or behind a barrier under 0.3 eV. It then pulled it in up to 16 directions until it rested in a well 2 Å or more away, and relaxed up to six of those paths. r²SCAN ran up to four of the lowest. From r²SCAN's start, the learned potential PET-MAD then made bands to up to 32 points around the guest, and r²SCAN ran up to three of the lowest. Where r²SCAN met a lower start, both searches proposed again from there, for up to six rounds in all. r²SCAN's lowest band from the last start that moves the guest 1.8 Å or more is given, with any that ends in a well preferred.", "definitions": "The solution energy is the cell's with the guest, less the host's and that of an atom of the guest's element. Where the host relaxed to a lower state once the guest was taken out, that state is the reference (host_settled_by_eV). The barrier is the path's top over its start, and the top over the element is the sum of those two. Any settling of the glass along the path counts in its top and end. Where the guest's resting place includes the chief moves of a still lower state, which the same cell reached once a guest was taken out in another run, that one is the reference (host_settled_in_another_run_by_eV). An element's reference is its crystal, relaxed in each functional: body-centred cubic Mo. A rate is (kT/h) exp(−barrier/kT), with that prefactor assumed, for a guest that is already at the start. It ignores the hop back, and so is no rate of diffusion. Neighbours lie within 0.45 Å of the sum of the two covalent radii. Charges and volumes are Bader's, and are null where the program warned of unstable basins at or beside the guest, and for Be, whose charges proved erratic. Moments are Hirshfeld's, and in a host that is otherwise no magnet a small one on the cell alone may be an artefact. atoms_near lists those within 3.6 Å of the guest, by their x, y and z from it in Å. band is at the one k-point, and gives each image's distance of the guest from its start in Å, and its energy in eV. Of the other bands, an unfinished one was usually stopped as too high, so its top is no saddle, and one to no well ends under 0.05 eV below its top. band's_warnings are the program's own codes. estimated_change_at_a_relaxed_volume_eV comes from the pressures and the bulk modulus, and isn't included in any value.", "lab_check": "This missed its check. It rests on three loose measurements of Cu's activation energy, with a mark of 25% on average. The last probably includes the energy of solution, and our mean top over the element is 58% under it. We found no value that we could use for amorphous Ta–N, Ta–Si–N, Ti–Si–N, W–N or a carbide. In 32 scored cases in metallic glasses the same barrier was on average 53% off, and too low in all. So these single hops' barriers and rates shouldn't be taken for those of long-range diffusion. No solution energy was checked.", "known_errors": "Sites differ, so in nitrides and carbides a case's mean solution energy has a standard error of about 0.24 eV (34% of its typical size), and its mean barrier one of 0.23 eV (18%). In other hosts those are 0.16 eV (26%) and 0.18 eV (16%). A missed path leaves a barrier too high, and a missed site leaves a solution energy too high and usually its barrier too low. A settling of the glass that no run exposed counts as binding, and leaves a solution energy too low. The later rounds of the search lowered the first round's top by over 0.1 eV in 161 of 791 voids. In 5% of hops the motion across the top is chiefly the host's, so the barrier of the guest's own step may differ. In 15 cases, a search twice as hard from another seed moved 90 solution energies by a mean of 0.24 eV (31% of their mean size): 22 down and 14 up by over 0.1 eV, and at worst by 2.0. It moved 88 barriers by a mean of 0.29 eV (22% of their mean size): 22 down and 24 up by over 0.1 eV, and at worst by 2.5. It moved those 15 cases' mean barriers by a mean of 0.16 eV (12% of their mean size). Going from the one k-point to the mesh moved 1309 barriers of voids and vacancies by a mean of 0.05 eV (5% of their mean size), and a 3×3×3 mesh then moved 16 voids' barriers by a mean of 0.02 eV (1% of their mean size). VASP's r²SCAN, on the same structures, differed from 23 barriers by a mean of 0.005 eV (0.5% of their mean size). The test of a top's order left 13 voids' barriers unchanged, 12 of them in metallic glasses. Three more, in trial cells of nitrides, gave no comparison, as the repeat found a lower start. No larger cell was tried.", "the_host": {"cells": "2 periodic cells with no surface, chosen from four or five for a low energy and no strong Bragg peak, though so small a cell can be partly ordered or demixed. Learned potentials quenched them from the melt (PET-MAD-S 1.6 at about 700 and 2000 K/ps), with springs to keep hot anions from pairing. The learned PET-MAD-S 1.6 annealed each briefly and kept whichever of 340 or more local disturbances, swaps of unlike atoms among them, lowered it, and r²SCAN relaxed it to about zero stress. Such a glass can still settle further, and a deposited film can be more porous, less pure or crystalline.", "atoms_in_a_cell": {"N": 60, "Ti": 60}, "in_r²SCAN_without_spin": {"density_g_cm3": 4.77, "one_cell's_rough_bulk_modulus_GPa": 200, "states_at_the_Fermi_level_per_eV_and_atom": 0.4, "mean_Bader_charges_e": {"N": -1.73, "Ti": 1.73}}}, "over_the_voids": {"solution_energy_eV": {"count": 4, "mean": {"PBEsol": 0.59, "RPBE": 1.13}, "r²SCAN's_range": [0.12], "r²SCAN's_standard_error": 0.45, "methods'_agreement_beyond_0.05_eV": {"on_each_member's_sign": {"agree": 3, "disagree": 1}, "on_each_pair's_order": {"agree": 6, "disagree": 0}}}, "barrier_eV": {"count": 4, "mean": {"r²SCAN": 2.09, "PBEsol": 2.1, "RPBE": 1.91}, "r²SCAN's_range": [1.39, 2.97], "r²SCAN's_standard_error": 0.4, "methods'_agreement_beyond_0.05_eV": {"on_each_member's_sign": {"agree": 4, "disagree": 0}, "on_each_pair's_order": {"agree": 5, "disagree": 1}}}, "top_over_the_element_eV": {"count": 4, "mean": {"r²SCAN": 3.2, "PBEsol": 2.69, "RPBE": 3.05}, "r²SCAN's_range": [2.73], "r²SCAN's_standard_error": 0.2, "methods'_agreement_beyond_0.05_eV": {"on_each_member's_sign": {"agree": 4, "disagree": 0}, "on_each_pair's_order": {"agree": 6, "disagree": 0}}}}, "voids": [{"cell": 1, "solution_energy_eV": {"r²SCAN": 0.72, "PBEsol": 0.3, "RPBE": 0.7}, "barrier_eV": {"r²SCAN": 2.59, "PBEsol": 2.61, "RPBE": 2.44}, "top_over_the_element_eV": {"r²SCAN": 3.31, "PBEsol": 2.91, "RPBE": 3.14}, "end_over_start_eV": {"r²SCAN": 1.66, "PBEsol": 1.82, "RPBE": 1.68}, "barrier_in_VASP_on_the_same_structures_eV": {"r²SCAN": 2.59}, "log10_of_the_hop's_rate_per_s": {"100 °C": {"r²SCAN": -22.1, "PBEsol": -22.3, "RPBE": -20.0, "spread": 2.3}, "400 °C": {"r²SCAN": -6.2, "PBEsol": -6.4, "RPBE": -5.1, "spread": 1.3}}, "in_r²SCAN": {"start's_distance_from_the_void_Å": 0.6, "at_the_start": {"neighbours": {"N": {"count": 4, "shortest_Å": 2.03, "mean_Å": 2.15}, "Ti": {"count": 10, "shortest_Å": 2.5, "mean_Å": 2.92}}, "charge_e": 0.41, "volume_Å³": 16.1, "moment_μB": 0.0}, "host_atoms_displaced_over_1_Å_at_the_start": {}, "rise_in_the_cell's_pressure_on_insertion_GPa": 1.48, "estimated_change_at_a_relaxed_volume_eV": {"solution_energy": -0.04, "barrier": -0.05}, "at_the_top": {"neighbours": {"N": {"count": 4, "shortest_Å": 2.12, "mean_Å": 2.21}, "Ti": {"count": 9, "shortest_Å": 2.4, "mean_Å": 2.84}}, "charge_e": 0.4, "volume_Å³": 15.8, "moment_μB": 0.0, "atoms_near": "N 1.91 0.86 0.32; N -0.69 -1.74 1.03; N -0.44 1.26 1.82; N -0.81 -1.38 -1.71; Ti 0.73 -2.20 -0.61; Ti 0.75 2.36 -0.37; Ti -2.31 -1.17 -0.10; Ti -2.04 1.61 0.65; Ti 2.05 0.24 -1.81; N -2.51 0.61 -1.13; Ti 1.49 0.73 2.36; Ti -1.17 -0.52 2.65; Ti 0.90 -2.36 2.11; N -2.96 -0.18 1.61; N 2.21 -2.59 0.73; N -1.19 3.29 -0.20; Ti -1.75 2.26 -2.06; N 2.02 -2.02 -2.13"}, "moving_most_across_the_top": "the guest", "at_the_end": {"neighbours": {"N": {"count": 3, "shortest_Å": 2.05, "mean_Å": 2.1}, "Ti": {"count": 9, "shortest_Å": 2.49, "mean_Å": 2.82}}, "charge_e": 0.11, "volume_Å³": 18.1, "moment_μB": 0.0}, "jump_Å": 2.97, "neighbours_left_behind": 9, "other_atoms_that_moved_over_1_Å": ["N 1.1"], "band": [[0.0, 0.0], [0.0, 0.1], [0.1, 0.01], [0.2, 0.3], [0.4, 0.54], [0.5, 0.79], [1.5, 2.26], [1.8, 1.91], [2.2, 2.48], [2.8, 1.92], [3.0, 1.67]], "other_bands'_tops_eV": ["2.48", "2.59", "2.59 (unfinished)", "5.05 (unfinished)"], "moved_with_spin": false, "rise_in_the_cell's_pressure_from_start_to_top_GPa": 0.66}}, {"cell": 1, "barrier_eV": {"PBEsol": 1.42, "RPBE": 1.31}, "end_over_start_eV": {"RPBE": 0.82}, "log10_of_the_hop's_rate_per_s": {"100 °C": {"r²SCAN": -6.5, "PBEsol": -6.2, "RPBE": -4.8, "spread": 1.7}, "400 °C": {"r²SCAN": 2.4, "PBEsol": 2.6, "RPBE": 3.4, "spread": 1.0}}, "in_r²SCAN": {"start's_distance_from_the_void_Å": 1.1, "at_the_start": {"neighbours": {"N": {"count": 5, "shortest_Å": 2.05, "mean_Å": 2.16}, "Ti": {"count": 8, "shortest_Å": 2.56, "mean_Å": 2.81}}, "charge_e": 1.04, "volume_Å³": 13.1, "moment_μB": 0.0, "atoms_near": "N -0.33 -2.02 -0.16; N -1.32 0.68 -1.48; N 1.86 0.12 -0.98; N -1.63 0.09 1.36; N 0.56 2.26 0.69; Ti 0.44 0.56 -2.46; Ti -0.08 -0.56 2.50; Ti 1.22 -1.92 -1.48; Ti -1.65 -1.33 -1.77; Ti 2.32 1.12 1.04; Ti -1.17 2.10 1.66; Ti -2.96 0.68 -0.27; Ti -0.90 2.70 -1.22; N 1.88 -0.46 2.54; N 0.05 -1.40 -3.06; N 0.90 2.57 -2.32"}, "host_atoms_displaced_over_1_Å_at_the_start": {"Ti": 1}, "rise_in_the_cell's_pressure_on_insertion_GPa": 1.43, "estimated_change_at_a_relaxed_volume_eV": {"solution_energy": -0.04, "barrier": -0.03}, "at_the_top": {"neighbours": {"N": {"count": 5, "shortest_Å": 2.0, "mean_Å": 2.22}, "Ti": {"count": 8, "shortest_Å": 2.49, "mean_Å": 2.94}}, "charge_e": 0.89, "volume_Å³": 15.4, "moment_μB": 0.0, "atoms_near": "N -1.39 0.91 -1.11; N 2.00 0.48 0.41; N 0.07 -2.06 0.65; N -1.12 0.01 1.95; Ti 1.29 -1.01 1.87; N -0.11 -1.18 -2.29; Ti 0.18 0.90 -2.52; Ti -1.95 -1.17 -1.45; Ti -2.63 0.83 0.50; Ti -1.67 -1.79 1.42; Ti -0.87 2.85 -0.74; Ti 2.67 1.83 -0.91; N -3.24 -1.14 0.20; N 0.72 2.74 -2.14; Ti 1.72 -3.14 0.17"}, "moving_most_across_the_top": "the guest", "at_the_end": {"neighbours": {"N": {"count": 3, "shortest_Å": 1.94, "mean_Å": 2.03}, "Ti": {"count": 9, "shortest_Å": 2.49, "mean_Å": 2.94}}, "charge_e": 0.61, "volume_Å³": 16.4, "moment_μB": 0.0}, "jump_Å": 3.34, "neighbours_left_behind": 9, "other_atoms_that_moved_over_1_Å": ["Ti 2.0", "Ti 1.6"], "band": [[0.0, 0.0], [0.3, 0.12], [0.8, 0.22], [1.0, 0.51], [1.1, 0.53], [1.1, 0.44], [1.2, 0.49], [1.9, 1.17], [2.5, 1.46], [3.0, 1.09], [3.3, 0.82]], "other_bands'_tops_eV": ["2.00", "2.00 (unfinished)", "2.29 (unfinished)", "2.32 (unfinished)", "2.39 (unfinished)"], "moved_with_spin": false, "rise_in_the_cell's_pressure_from_start_to_top_GPa": 0.45}}, {"cell": 2, "doubts": ["Some of these results are doubtful; see the notes after them."], "solution_energy_eV": {"r²SCAN": 0.12, "PBEsol": -0.24, "RPBE": 0.38}, "barrier_eV": {"r²SCAN": 2.97, "PBEsol": 2.79, "RPBE": 2.69}, "top_over_the_element_eV": {"r²SCAN": 3.09, "PBEsol": 2.55, "RPBE": 3.08}, "end_over_start_eV": {"r²SCAN": 1.94, "PBEsol": 1.6, "RPBE": 1.75}, "log10_of_the_hop's_rate_per_s": {"100 °C": {"r²SCAN": -27.2, "PBEsol": -24.8, "RPBE": -23.5, "spread": 3.7}, "400 °C": {"r²SCAN": -9.1, "PBEsol": -7.7, "RPBE": -7.0, "spread": 2.1}}, "host_settled_by_eV": {"r²SCAN": 0.33}, "in_r²SCAN": {"start's_distance_from_the_void_Å": 0.6, "at_the_start": {"neighbours": {"N": {"count": 4, "shortest_Å": 2.03, "mean_Å": 2.17}, "Ti": {"count": 10, "shortest_Å": 2.67, "mean_Å": 2.96}}, "charge_e": 0.43, "volume_Å³": 17.1, "moment_μB": 0.0, "atoms_near": "N 1.95 -0.09 -0.57; N -1.58 -1.48 0.29; N 0.31 1.97 0.94; N -0.44 -0.87 -2.06; Ti -1.61 2.11 -0.27; Ti -0.66 -1.78 1.94; Ti -2.38 -0.58 -1.35; Ti -0.57 1.21 2.61; Ti 1.41 -1.68 -1.95; Ti -0.55 1.14 -2.65; Ti 2.40 -1.89 0.55; Ti -2.79 0.05 1.39; Ti 1.29 2.88 -0.47; Ti 2.95 0.83 0.96; N 0.89 -3.10 -0.47; N -0.36 2.98 -1.58; N -1.71 -0.49 2.98; N -2.61 1.32 -1.99; N 1.23 -2.39 2.34; N -2.41 1.92 1.81"}, "host_atoms_displaced_over_1_Å_at_the_start": {}, "rise_in_the_cell's_pressure_on_insertion_GPa": -0.04, "estimated_change_at_a_relaxed_volume_eV": {"solution_energy": 0.0, "barrier": -0.05}, "at_the_top": {"neighbours": {"N": {"count": 4, "shortest_Å": 2.04, "mean_Å": 2.23}, "Ti": {"count": 7, "shortest_Å": 2.47, "mean_Å": 2.76}}, "charge_e": 0.41, "volume_Å³": 17.6, "moment_μB": 0.0}, "moving_most_across_the_top": "the guest", "at_the_end": {"neighbours": {"N": {"count": 4, "shortest_Å": 2.01, "mean_Å": 2.13}, "Ti": {"count": 8, "shortest_Å": 2.53, "mean_Å": 2.92}}, "charge_e": 0.77, "volume_Å³": 16.3, "moment_μB": 0.0}, "jump_Å": 2.97, "neighbours_left_behind": 9, "other_atoms_that_moved_over_1_Å": ["Ti 3.0", "Ti 1.1", "Ti 1.1"], "band": [[0.0, 0.0], [0.4, 1.47], [1.0, 1.97], [1.0, 2.08], [1.2, 2.67], [1.2, 2.13], [1.5, 2.33], [1.9, 2.49], [2.3, 3.07], [2.9, 2.47], [3.0, 2.05]], "other_bands'_tops_eV": ["2.58 (to no well)", "2.96 (to no well)", "3.28 (unfinished)", "3.67 (unfinished)"], "moved_with_spin": false, "rise_in_the_cell's_pressure_from_start_to_top_GPa": 0.93}, "notes_on_the_results": {"doubts": ["The host settled by 0.3 eV around this guest, so its cell is no longer quite the one that other guests met."]}}, {"cell": 2, "solution_energy_eV": {"r²SCAN": 1.34, "PBEsol": 0.61, "RPBE": 1.28}, "barrier_eV": {"r²SCAN": 1.39, "PBEsol": 1.59, "RPBE": 1.22}, "top_over_the_element_eV": {"r²SCAN": 2.73, "PBEsol": 2.2, "RPBE": 2.49}, "end_over_start_eV": {"r²SCAN": 1.03, "PBEsol": 1.3, "RPBE": 1.0}, "log10_of_the_hop's_rate_per_s": {"100 °C": {"r²SCAN": -5.8, "PBEsol": -8.6, "RPBE": -3.6, "spread": 5.0}, "400 °C": {"r²SCAN": 2.8, "PBEsol": 1.2, "RPBE": 4.0, "spread": 2.8}}, "host_settled_in_another_run_by_eV": {"r²SCAN": 0.33}, "in_r²SCAN": {"start's_distance_from_the_void_Å": 0.5, "at_the_start": {"neighbours": {"N": {"count": 6, "shortest_Å": 2.08, "mean_Å": 2.21}, "Ti": {"count": 10, "shortest_Å": 2.6, "mean_Å": 2.99}}, "charge_e": 1.34, "volume_Å³": 12.4, "moment_μB": 0.0, "atoms_near": "N 0.57 -1.83 0.80; N -1.70 -0.10 1.27; N -0.57 1.99 -0.67; N 1.10 1.00 1.62; N 1.86 0.33 -1.21; N -0.78 -1.20 -2.00; Ti 1.98 -1.59 -0.56; Ti -1.42 0.83 -2.03; Ti -1.21 -1.99 1.48; Ti 0.56 2.64 0.70; Ti 1.55 -0.93 2.29; Ti 2.80 1.01 0.53; Ti -0.46 1.04 2.82; Ti 0.94 -0.19 -3.08; Ti -2.28 2.55 0.22; N -1.01 2.72 1.92; Ti 1.91 2.28 -1.89"}, "host_atoms_displaced_over_1_Å_at_the_start": {"Ti": 1}, "rise_in_the_cell's_pressure_on_insertion_GPa": 1.61, "estimated_change_at_a_relaxed_volume_eV": {"solution_energy": -0.12, "barrier": -0.13}, "at_the_top": {"neighbours": {"N": {"count": 5, "shortest_Å": 2.01, "mean_Å": 2.2}, "Ti": {"count": 8, "shortest_Å": 2.63, "mean_Å": 3.09}}, "charge_e": 1.23, "volume_Å³": 14.8, "moment_μB": 0.0, "atoms_near": "N -1.39 -0.06 1.45; N -0.22 2.05 -0.21; N 0.62 -1.24 -1.58; N 1.07 -1.50 1.20; N 2.38 0.73 -0.76; Ti 2.31 -1.23 -0.29; Ti -0.65 -1.84 1.94; Ti -1.13 1.66 -1.93; N 1.71 1.23 2.15; Ti 1.55 0.25 -2.65; Ti 1.05 2.70 1.06; N -2.87 1.50 -0.72; Ti -1.81 2.73 0.75; Ti -0.76 -1.10 -3.20; Ti 2.10 -0.73 2.73"}, "moving_most_across_the_top": "the guest", "at_the_end": {"neighbours": {"N": {"count": 4, "shortest_Å": 2.05, "mean_Å": 2.17}, "Ti": {"count": 10, "shortest_Å": 2.48, "mean_Å": 2.93}}, "charge_e": 0.58, "volume_Å³": 15.6, "moment_μB": 0.0}, "jump_Å": 2.39, "neighbours_left_behind": 11, "other_atoms_that_moved_over_1_Å": [], "band": [[0.0, 0.0], [0.2, 0.92], [0.8, 1.38], [1.3, 1.15], [1.5, 1.05], [1.7, 1.32], [1.8, 1.17], [1.8, 1.07], [1.9, 1.08], [2.3, 0.94], [2.4, 0.9]], "other_bands'_tops_eV": ["1.63 (unfinished)", "1.91 (unfinished)", "1.98 (unfinished)", "2.37 (unfinished)", "3.91 (unfinished)"], "moved_with_spin": false, "rise_in_the_cell's_pressure_from_start_to_top_GPa": 1.04}}], "run_times": ["a search for paths on the learned potential PET-MAD-S 1.6 (121 atoms): 2,517 s on 16 vCPUs (Intel Xeon).", "r²SCAN relaxations and elastic bands in our DFT code, for a guest in a void, 9 runs (121 atoms): 42 to 210 s each on one H200.", "searches for saddles and their ends with the learned potential PET-MAD, and not DFT, 4 runs (121 atoms): 4,154 to 5,493 s each on 16 vCPUs (AMD EPYC, Intel Xeon).", "searches for lower electronic states, and single points in r²SCAN, PBEsol and RPBE, in our DFT code, 7 runs (120 to 121 atoms): 33 to 245 s each on one H200.", "a search for paths on the learned potential PET-MAD-S 1.6 (121 atoms): 3,367 s on 4 vCPUs (AMD EPYC).", "r²SCAN relaxation of an element's crystal in our DFT code (1 atoms): 9 s on 8 vCPUs (AMD EPYC).", "PBEsol relaxation of an element's crystal in our DFT code (1 atoms): 7 s on 8 vCPUs (AMD EPYC).", "RPBE relaxation of an element's crystal in our DFT code (1 atoms): 6 s on 8 vCPUs (AMD EPYC)."]}